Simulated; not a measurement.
{"formula": "BaLaAgTe2S", "space_group": "Cmcm", "property": "lattice thermal conductivity", "of": {"temperature_K": 600}, "method": {"name": "the phonons' Boltzmann equation with three-phonon, four-phonon and isotope scattering, and wave-like tunnelling between branches, on forces from r²SCAN+rVV10", "program": "The DFT code, phono3py 4.13 and FourPhonon 1.3, with our own scripts for the force constants", "known_error": "In our test of r²SCAN near 300 K on 7 crystals with such strongly damped phonons, it was typically a factor of 1.4 from the measured value, and mostly too low."}, "notes": ["The crystal is taken as perfectly ordered, and any mixing of its elements on one kind of site, as in a solid solution, would usually lower the conductivity, and greatly if their masses differ widely.", "The conductivity is a mean over directions, for the perfect lattice as it is at 0 K, whether or not that survives to this temperature.", "The force constants were fitted to the forces in 118 randomly displaced supercells, with Born charges found by perturbation theory with r²SCAN.", "The strongest bonds set the cubic forces' share, which says little of a loosely held atom.", "The carriers' medians are weighted by the heat that each mode carries, and that of the free path needn't be the product of the other two. These medians follow whichever modes still carry the heat, so more scattering can raise them.", "Branches are counted from the lowest at each wavevector.", "The phonons' mesh has 750 wavevectors, and a listed mode's share of the heat is that of all its equivalent wavevectors together. The modes nearest Γ also stand for the longer waves that the mesh misses, so their shares, and those of the lowest frequencies, depend on the mesh. The four-phonon rates are sampled at random, so the lifetime and share of a mode that is scattered mostly that way can be far off.", "Tunnelling between branches is in the conductivity, and is left out of the shares of the heat and of the medians.", "Wavevectors q are in the reciprocal axes of the conventional cell.", "The values leave out spin–orbit coupling.", "The remaining notes are on the crystal's structure and ground state.", "r²SCAN+rVV10 puts Cu's and Ag's filled d levels too high, so such a compound's gap is typically 0.6 to 1.1 eV too narrow, and can close.", "With spin–orbit coupling a gap in r²SCAN+rVV10 is usually too narrow, so it needn't be nearer the real one than the gap without."], "caution": "Some of these results are doubtful; see the notes after them.", "structure": {"cell": {"a": 4.518, "b": 14.862, "c": 11.006}, "sites": [["Ag", "4c", 0, 0.4775, 0.25], ["Ba", "4c", 0, 0.7263, 0.25], ["La", "4a", 0, 0, 0], ["Te", "8f", 0, 0.3527, 0.0604], ["S", "4c", 0, 0.07, 0.25]], "relaxed_in": "r²SCAN+rVV10", "starting_structure": "a calculated one from the Open Quantum Materials Database"}, "values": {"conductivity_W_per_m_K": 0.98, "conductivity_by_axis_W_per_m_K": {"a": 1.1, "b": 0.79, "c": 1.0}, "isotopically_pure_conductivity_W_per_m_K": 0.98, "conductivity_in_100_nm_grains_W_per_m_K": 0.81, "conductivity_by_axis_within_one_100_nm_grain_W_per_m_K": {"a": 0.94, "b": 0.62, "c": 0.86}, "frequency_below_which_heat_is_carried_in_100_nm_grains_cm-1": {"50%": 39, "90%": 96}, "percent_of_heat_by_the_lowest_three_branches_in_100_nm_grains": 66, "lattice_thermal_diffusivity_mm2_per_s": 0.73, "isochoric_heat_capacity_MJ_per_m3_K": 1.34, "heat_carriers": {"median_free_path_nm": 14, "median_speed_km_per_s": 1.8, "median_lifetime_ps": 7.5, "percent_of_heat_capacity_that_carries_half_the_heat": 1.2}, "frequency_below_which_heat_is_carried_cm-1": {"50%": 35, "90%": 90}, "percent_of_heat_by_frequency_cm-1": {"0 to 20": 21, "20 to 40": 39, "40 to 60": 21, "60 to 80": 5, "80 to 100": 6, "100 to 120": 2, "over 120": 5}, "percent_of_heat_by_branch": {"1": 29, "2": 17, "3": 26, "4": 5, "5": 4, "6": 1, "7 to 36": 19}, "modes_that_carry_the_most_heat": [{"branch": 3, "at": "q = (0, 1/5, 0)", "equivalent_wavevectors": 2, "frequency_cm-1": 15, "speed_km_per_s": 3.2, "lifetime_ps": 58, "percent_of_heat": 3.2}, {"branch": 1, "at": "q = (1/15, 1/5, 0)", "equivalent_wavevectors": 4, "frequency_cm-1": 12, "speed_km_per_s": 1.8, "lifetime_ps": 92, "percent_of_heat": 3.0}, {"branch": 3, "at": "q = (0, 0, 1/5)", "equivalent_wavevectors": 2, "frequency_cm-1": 23, "speed_km_per_s": 3.6, "lifetime_ps": 23, "percent_of_heat": 2.3}, {"branch": 3, "at": "q = (1/15, 0, 0)", "equivalent_wavevectors": 2, "frequency_cm-1": 17, "speed_km_per_s": 3.5, "lifetime_ps": 30, "percent_of_heat": 2.2}, {"branch": 3, "at": "q = (1/15, 1/5, 1/5)", "equivalent_wavevectors": 8, "frequency_cm-1": 32, "speed_km_per_s": 3.3, "lifetime_ps": 8.7, "percent_of_heat": 2.0}, {"branch": 3, "at": "q = (0, 1/5, 1/5)", "equivalent_wavevectors": 4, "frequency_cm-1": 28, "speed_km_per_s": 3.5, "lifetime_ps": 12, "percent_of_heat": 1.8}, {"branch": 3, "at": "q = (1/15, 0, 1/5)", "equivalent_wavevectors": 4, "frequency_cm-1": 28, "speed_km_per_s": 3.4, "lifetime_ps": 12, "percent_of_heat": 1.7}, {"branch": 1, "at": "q = (1/15, 1/5, 1/5)", "equivalent_wavevectors": 8, "frequency_cm-1": 17, "speed_km_per_s": 1.9, "lifetime_ps": 20, "percent_of_heat": 1.5}], "heat_capacity_weighted_anharmonic_linewidth_percent_of_frequency": 6.1, "that_linewidth_without_four_phonon_scattering_percent": 3.6, "cubic_forces_at_classical_thermal_displacements_percent_of_harmonic": 29, "four_phonon_percent_of_heat_carrying_phonons_scattering": 16, "tunnelling_percent_of_conductivity": 14}, "ground_state": {"method": "r²SCAN+rVV10", "program": "dft", "energy_above_hull_meV_per_atom": 20, "magnetic_order": "none"}, "notes_on_the_results": {"notes": ["The conductivity would be 21% higher without four-phonon scattering, and 1% lower in the relaxation-time approximation.", "Our own correction for the longest sound waves, which phono3py's mesh samples poorly, gives 10% of the conductivity.", "The grains' walls are taken to scatter every phonon. The conductivity in grains includes 0.13 W/(m K) of tunnelling, which was calculated again with the walls' scattering added to the modes' widths. The values by axis within one grain include tunnelling.", "Tunnelling isn't calculated again for the mean values without four-phonon scattering and with one isotope of each element, but is held at 0.13 W/(m K).", "By the fitted force constants, the lowest optical mode at Γ is 50 cm⁻¹, moving the atoms mostly along a, with 68% of its kinetic energy on Te and 32% on La; and the lowest mode of the waves that double the cell, at q = (0, 0, 1/2), is 30 cm⁻¹, moving the atoms mostly along a, with 40% of its kinetic energy on Te, 20% on La, 20% on Ba and 16% on Ag. Under 40 cm⁻¹ the fit can be off by tens of cm⁻¹, and can hide a weak instability. A mode can be low because its atoms are heavy, so these shares needn't show which atom is held most loosely.", "At 600 K its phonons are strongly damped. Heat then also shifts their frequencies, which is left out, and can change the value by a third or more.", "A separate calculation of its harmonic spectrum, by frozen waves, found no imaginary mode at its own wavevectors."]}, "run_times": {"this_property": ["Drawing of randomly displaced supercells: 1 s on 4 vCPUs (Intel Xeon).", "r²SCAN+rVV10 single point, 122 runs: from 11 s (36 atoms, 8 k-points) to 72 s (60 atoms, 18 k-points) on 16 vCPUs, summing to 45 min.", "r²SCAN DFPT permittivity and Born charges with their ground state (12 atoms, 40 k-points, further k-points of its own for the field's response): 48 s on 16 vCPUs (AMD EPYC).", "phono3py and FourPhonon, phonon Boltzmann transport with three-phonon scattering and randomly sampled four-phonon processes, after a fit of force constants to given forces (12 atoms, 750 three-phonon q-points): 5.8 min on 16 vCPUs (AMD EPYC).", "Together these used 14 vCPU-hours."]}}